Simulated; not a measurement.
{"material": "amorphous SiO₂/largely crystalline HfO₂ with an oxide layer of 75% Ti and 25% Ho", "family": "dipole layers between amorphous silica and largely crystalline hafnia", "design": {"dopant": "Ho", "codopant": "Ti", "share": 75}, "added_cations_1e14_per_cm2": {"Ho": 1.81, "Ti": 5.44}, "method": "Learned potentials made this structure. NEP89 quenched the two films, and PET-MAD relaxed them, and then, with every mass set to 25 u, melted the middle of the stack at 5000 K, held it at 3200 K for 4.5 ps, cooled it to 1400 K in 9 ps and then to 100 K, and relaxed it. r²SCAN in our DFT code at 500 eV (PAW, Γ point, dipole correction) then relaxed it for up to 12 steps, towards 0.12 eV/Å. Atoms tagged 0 stayed where the potentials put them, and those tagged 2 moved as one body. The undoped stacks' and crystalline oxides' values were calculated beforehand in our DFT code, with the same PAW files. A threshold shift is the vacuum step of a blank, which is the same stack with a layer of HfO₂, less this stack's. The learned potential is poor for open 4f shells, so it melted Y in place of Ho, and only the DFT relaxation tells the two apart. There Ho is trivalent, with its 4f electrons held in the core, so their levels are left out of the gap.", "check_against_measurements": "This method missed its check: for six elements, differences between mean shifts were 0.32 V off, where 0.25 was allowed and predicting no change gives 0.44. That supports a large change's direction, and not its size. The other quantities are unchecked. No measured shift was compared for Ho. Measured with Ti alone, in other stacks: about +0.25 V for 1 nm of its oxide (Maeng et al., Applied Physics Letters 96, 082905, 2010).", "limits": "There is no silicon channel, gate metal or fixed charge, and the layer was put at the interface by hand. The potentials have no explicit long-range electrostatics. PET-MAD's energies favour large dipoles more than r²SCAN's do, so it probably exaggerates differences between layers. The slab's free faces can set its gap. The melt's height is fixed by an assumed volume for each oxide, which the added thickness mostly repeats.", "note": "This is one small glass. Its step scatters from glass to glass by 0.6 to 1.2 V, depending on the layer, so only the mean of many is a prediction. A state's shares are as our DFT code divides it among the atoms, and another division would give other shares.", "caution": "Some of these results are doubtful; see the notes after them.", "zero_of_the_shifts": "The blank only adds HfO₂ to HfO₂, which should shift nothing, yet its vacuum step lies 0.26 ± 0.05 V from that of the stack with no layer, for an unknown cause. So the zero of these shifts is unsure by about that much, and those from the blank were mostly more negative than the measured ones. This layer's mean shift is negative from the blank and positive from the stack with no layer, so the calculation doesn't show which way it moves a threshold.", "threshold_shift_of_all_cells_V": {"mean": -0.212, "standard_error": 0.063, "cells": 127, "mean_from_the_stack_with_no_layer": 0.057}, "r2SCAN": {"vacuum_step_hafnia_less_silica_eV": -1.238, "slab_gap_eV": 3.135, "highest_filled_state_shares": {"O": 0.95, "Si": 0.01, "Hf": 0.03, "Ti": 0.0, "Ho": 0.01}, "lowest_empty_state_shares": {"O": 0.19, "Si": 0.0, "Hf": 0.04, "Ti": 0.77, "Ho": 0.0}, "threshold_shift_V": -0.307, "largest_force_left_eV_per_angstrom": 0.099, "dopants": {"Ho": {"effective_coordination_number": 5.77, "oxygen_bond_angstrom": 2.275, "share_of_its_oxygens_on_Si": 0.25, "share_of_its_oxygens_on_Hf": 0.67}, "Ti": {"effective_coordination_number": 4.61, "oxygen_bond_angstrom": 1.88, "share_of_its_oxygens_on_Si": 0.4, "share_of_its_oxygens_on_Hf": 0.48}}, "Si_O_Si_bridges": 41, "oxygens_on_one_Si": 14, "O_O_bonds": 0}, "structure_from_the_learned_potentials": {"cell_angstrom": [10.5, 10.5, 29.0], "elements": "O Si Si Si O O O Si O O O O O O O Si O O Si Si O O Si O O Si O O Si O Si O Si O Si O O O Si O O O O O Si Si O O O Si O O O O Si O O Si O O O O O Si O Si O Si Si Si O O O O O Hf O Hf O O Hf Hf Hf Hf Hf O O O Hf O O O O Hf O Hf O O O O O O O O O O O O O Hf O Hf Hf O Hf Hf O O O O Hf Hf O O O Hf O O Hf O Hf Hf Hf O O O Hf O O O O Hf O O Ti O Ti O O O O Ti O Ho O O Ti O O Ti O O O O Ho O Ti", "tags": "11101010011010101100010010001110100001111110111101101010100001010011101011112111111121212122222122121222122212212221111121112221112222112212212111111111111111111111111", "positions_angstrom": [[9.889, 3.178, 14.738], [5.546, 9.0, 10.099], [2.895, 2.258, 15.306], [6.634, 8.382, 7.466], [4.436, 10.188, 9.915], [3.826, 2.789, 8.781], [6.184, 8.945, 11.603], [9.465, 2.589, 8.234], [0.504, 2.255, 7.77], [8.673, 5.379, 13.876], [1.703, 8.163, 10.064], [0.215, 10.23, 7.728], [4.573, 7.663, 9.956], [9.564, 5.928, 6.046], [2.782, 9.98, 11.942], [0.152, 10.073, 6.092], [2.164, 3.852, 10.474], [8.406, 0.748, 11.816], [8.408, 1.641, 5.797], [4.251, 2.934, 7.241], [5.741, 6.997, 7.468], [8.554, 8.67, 12.825], [5.97, 5.375, 7.389], [7.142, 5.053, 6.325], [7.083, 5.03, 11.61], [5.689, 0.572, 6.059], [8.088, 7.968, 6.923], [10.138, 7.206, 8.357], [8.444, 2.144, 11.044], [0.399, 5.844, 10.476], [6.371, 4.226, 10.388], [8.391, 1.663, 7.432], [3.611, 3.18, 10.313], [6.766, 9.087, 8.908], [2.854, 0.858, 6.105], [1.548, 0.157, 5.433], [4.211, 0.313, 5.389], [1.67, 0.692, 9.899], [0.881, 6.903, 9.323], [0.645, 9.344, 13.856], [4.801, 4.159, 10.782], [10.096, 8.066, 18.114], [1.097, 4.483, 12.706], [4.683, 4.481, 6.942], [9.311, 4.641, 15.18], [3.054, 7.158, 10.094], [6.353, 4.254, 14.21], [7.036, 2.735, 10.469], [3.076, 2.492, 6.18], [6.982, 8.371, 12.941], [9.44, 2.134, 9.761], [6.43, 4.784, 8.825], [2.373, 6.313, 8.808], [9.149, 4.119, 7.837], [7.152, 5.312, 13.234], [2.651, 0.53, 7.715], [2.837, 6.212, 11.423], [9.586, 7.378, 6.824], [9.504, 0.503, 5.398], [8.792, 3.213, 5.398], [6.974, 1.133, 5.208], [3.682, 1.807, 11.154], [6.045, 9.573, 6.553], [3.12, 0.376, 10.631], [5.433, 1.809, 7.096], [8.686, 4.574, 6.344], [8.06, 7.34, 16.307], [1.479, 4.572, 16.376], [1.608, 5.118, 11.321], [1.196, 0.878, 8.349], [6.59, 6.836, 13.276], [10.424, 8.464, 5.926], [2.375, 5.682, 17.088], [1.372, 0.085, 19.695], [1.339, 2.696, 20.128], [8.348, 6.965, 18.326], [10.125, 1.389, 21.976], [3.038, 3.903, 19.662], [4.984, 7.999, 20.163], [1.536, 5.266, 19.706], [4.778, 1.25, 17.912], [10.236, 3.885, 19.524], [10.187, 9.434, 19.625], [6.669, 9.701, 19.764], [6.625, 5.168, 23.365], [1.775, 1.35, 16.032], [4.876, 9.12, 23.73], [4.872, 2.823, 20.18], [4.876, 7.752, 22.259], [6.785, 5.847, 18.879], [3.121, 3.918, 21.779], [6.625, 6.636, 21.97], [10.128, 3.918, 21.782], [10.124, 5.167, 23.368], [3.123, 1.389, 21.974], [8.419, 1.03, 17.577], [4.872, 3.871, 23.73], [1.378, 9.117, 23.731], [5.26, 10.137, 16.524], [10.124, 6.637, 21.975], [4.753, 0.018, 19.693], [1.377, 3.87, 23.742], [1.374, 1.06, 23.792], [8.375, 1.063, 23.79], [3.234, 7.765, 18.442], [8.371, 6.315, 23.789], [6.632, 3.916, 21.782], [4.876, 1.061, 23.784], [6.602, 8.342, 18.28], [4.876, 2.502, 22.258], [6.632, 9.165, 21.776], [1.264, 1.483, 18.022], [1.374, 7.752, 22.256], [1.374, 6.313, 23.789], [8.376, 7.754, 22.257], [1.275, 6.805, 18.369], [0.152, 5.375, 15.765], [1.533, 8.163, 16.503], [5.935, 3.356, 17.714], [1.33, 8.029, 20.104], [10.125, 10.414, 23.362], [3.056, 9.395, 19.695], [7.97, 9.783, 16.702], [4.463, 5.326, 19.301], [3.127, 6.638, 21.974], [6.627, 10.417, 23.361], [10.127, 9.166, 21.775], [6.664, 0.975, 18.566], [6.422, 3.994, 19.594], [8.416, 8.017, 20.122], [1.374, 2.504, 22.265], [8.377, 2.506, 22.263], [3.124, 10.413, 23.361], [8.38, 3.872, 23.74], [3.393, 9.609, 14.634], [9.812, 2.237, 18.386], [3.124, 5.166, 23.366], [6.629, 1.388, 21.971], [10.326, 0.009, 17.535], [4.877, 6.314, 23.792], [8.378, 9.12, 23.732], [3.396, 8.78, 16.487], [3.124, 9.165, 21.774], [2.346, 3.78, 15.243], [6.672, 8.578, 16.256], [3.182, 1.571, 13.859], [2.058, 10.437, 13.52], [4.442, 2.14, 15.916], [9.157, 3.209, 12.051], [3.168, 2.397, 18.305], [8.545, 0.048, 19.59], [6.606, 3.482, 15.969], [0.615, 1.23, 12.895], [10.046, 8.98, 15.918], [8.279, 3.356, 20.043], [9.798, 5.615, 18.584], [9.534, 10.29, 13.068], [1.02, 3.588, 17.577], [8.155, 4.421, 16.312], [0.092, 2.988, 13.084], [3.058, 10.337, 17.788], [7.24, 1.841, 15.915], [9.09, 0.195, 14.636], [5.02, 7.455, 16.661], [5.192, 0.49, 14.528], [6.41, 9.129, 14.313], [5.064, 6.942, 18.628]]}, "structure_after_r2SCAN": {"cell_angstrom": [10.5, 10.5, 29.0], "elements": "O Si Si Si O O O Si O O O O O O O Si O O Si Si O O Si O O Si O O Si O Si O Si O Si O O O Si O O O O O Si Si O O O Si O O O O Si O O Si O O O O O Si O Si O Si Si Si O O O O O Hf O Hf O O Hf Hf Hf Hf Hf O O O Hf O O O O Hf O Hf O O O O O O O O O O O O O Hf O Hf Hf O Hf Hf O O O O Hf Hf O O O Hf O O Hf O Hf Hf Hf O O O Hf O O O O Hf O O Ti O Ti O O O O Ti O Ho O O Ti O O Ti O O O O Ho O Ti", "tags": "11101010011010101100010010001110100001111110111101101010100001010011101011112111111121212122222122121222122212212221111121112221112222112212212111111111111111111111111", "positions_angstrom": [[9.679, 3.612, 14.71], [5.52, 9.107, 10.061], [2.612, 2.839, 15.186], [6.634, 8.382, 7.466], [4.364, 10.244, 9.836], [3.826, 2.789, 8.781], [6.142, 9.254, 11.548], [9.465, 2.589, 8.234], [0.504, 2.255, 7.77], [8.451, 5.764, 13.746], [1.72, 8.233, 10.021], [0.215, 10.23, 7.728], [4.59, 7.738, 9.986], [9.564, 5.928, 6.046], [2.715, 10.161, 11.96], [0.152, 10.073, 6.092], [2.141, 3.897, 10.511], [8.248, 0.982, 11.811], [8.408, 1.641, 5.797], [4.251, 2.934, 7.241], [5.741, 6.997, 7.468], [8.373, 8.999, 13.036], [5.97, 5.375, 7.389], [7.142, 5.053, 6.325], [6.923, 5.357, 11.54], [5.689, 0.572, 6.059], [8.088, 7.968, 6.923], [10.138, 7.206, 8.357], [8.364, 2.362, 11.035], [0.414, 5.911, 10.438], [6.287, 4.396, 10.403], [8.391, 1.663, 7.432], [3.59, 3.246, 10.295], [6.766, 9.087, 8.908], [2.854, 0.858, 6.105], [1.548, 0.157, 5.433], [4.211, 0.313, 5.389], [1.656, 0.783, 9.898], [0.91, 6.958, 9.294], [0.462, 9.752, 13.851], [4.716, 4.295, 10.754], [9.764, 8.722, 18.054], [1.029, 4.675, 12.709], [4.683, 4.481, 6.942], [9.086, 5.089, 15.079], [3.071, 7.229, 10.086], [6.07, 4.701, 14.092], [6.931, 2.915, 10.537], [3.076, 2.492, 6.18], [6.782, 8.766, 12.978], [9.373, 2.226, 9.778], [6.43, 4.784, 8.825], [2.412, 6.374, 8.794], [9.149, 4.119, 7.837], [6.926, 5.72, 13.142], [2.651, 0.53, 7.715], [2.837, 6.293, 11.413], [9.586, 7.378, 6.824], [9.504, 0.503, 5.398], [8.792, 3.213, 5.398], [6.974, 1.133, 5.208], [3.73, 1.874, 11.137], [6.045, 9.573, 6.553], [3.11, 0.464, 10.612], [5.433, 1.809, 7.096], [8.686, 4.574, 6.344], [7.749, 7.926, 16.255], [1.248, 5.203, 16.288], [1.606, 5.207, 11.31], [1.196, 0.878, 8.349], [6.346, 7.23, 13.228], [10.424, 8.464, 5.926], [2.08, 6.358, 17.004], [1.059, 0.79, 19.589], [0.992, 3.4, 20.032], [8.02, 7.636, 18.275], [9.769, 2.171, 21.88], [2.692, 4.57, 19.537], [4.654, 8.706, 20.074], [1.194, 5.95, 19.622], [4.468, 1.87, 17.781], [9.887, 4.549, 19.407], [9.876, 10.146, 19.52], [6.356, 10.389, 19.653], [6.269, 5.95, 23.268], [1.466, 1.996, 15.936], [4.521, 9.902, 23.633], [4.519, 3.538, 20.096], [4.521, 8.534, 22.162], [6.465, 6.504, 18.807], [2.765, 4.7, 21.682], [6.269, 7.418, 21.874], [9.773, 4.699, 21.685], [9.769, 5.948, 23.271], [2.767, 2.17, 21.877], [8.118, 1.648, 17.441], [4.516, 4.653, 23.633], [1.022, 9.899, 23.634], [4.974, 10.707, 16.432], [9.768, 7.418, 21.878], [4.438, 0.703, 19.58], [1.021, 4.652, 23.645], [1.018, 1.841, 23.695], [8.019, 1.845, 23.694], [2.912, 8.419, 18.393], [8.016, 7.097, 23.692], [6.276, 4.697, 21.685], [4.52, 1.843, 23.687], [6.269, 8.993, 18.197], [4.52, 3.284, 22.161], [6.277, 9.947, 21.679], [0.948, 2.143, 17.907], [1.019, 8.533, 22.159], [1.018, 7.095, 23.692], [8.02, 8.536, 22.16], [0.948, 7.464, 18.309], [-0.107, 5.898, 15.624], [1.211, 8.775, 16.458], [5.62, 3.975, 17.596], [0.994, 8.747, 20.009], [9.769, 11.196, 23.265], [2.74, 10.093, 19.594], [7.684, 10.362, 16.644], [4.134, 5.977, 19.183], [2.771, 7.419, 21.878], [6.272, 11.199, 23.264], [9.771, 9.948, 21.678], [6.353, 1.625, 18.427], [6.08, 4.648, 19.477], [8.057, 8.747, 20.036], [1.018, 3.286, 22.169], [8.021, 3.288, 22.166], [2.768, 11.195, 23.264], [8.024, 4.653, 23.643], [3.152, 10.171, 14.605], [9.483, 2.923, 18.213], [2.768, 5.948, 23.269], [6.273, 2.17, 21.874], [10.027, 0.642, 17.444], [4.521, 7.096, 23.695], [8.023, 9.902, 23.635], [3.08, 9.35, 16.436], [2.768, 9.947, 21.677], [2.162, 4.396, 15.205], [6.363, 9.174, 16.196], [2.865, 2.083, 13.76], [1.853, 10.837, 13.408], [4.149, 2.683, 15.791], [9.038, 3.497, 11.985], [2.867, 3.004, 18.23], [8.233, 0.746, 19.459], [6.311, 4.022, 15.855], [0.406, 1.537, 12.767], [9.736, 9.533, 15.894], [7.938, 4.017, 19.953], [9.462, 6.266, 18.46], [9.355, 10.631, 13.084], [0.791, 4.253, 17.523], [7.898, 4.898, 16.183], [-0.084, 3.285, 13.086], [2.746, 10.958, 17.667], [6.879, 2.359, 15.774], [8.929, 0.723, 14.609], [4.709, 8.036, 16.614], [4.907, 1.027, 14.452], [6.106, 9.62, 14.234], [4.746, 7.599, 18.561]]}, "notes_on_the_results": {"known_limit": "Where our DFT code holds a lanthanide's 4f shell in the core, it uses pslibrary's PAW files with an added f projector. That projector was set by agreement with VASP, so a repeat in VASP isn't wholly independent. "}, "run_times": ["melt and quench of 2 cells with the learned potential PET-MAD, 64 runs (167 atoms): 1,998 to 6,622 s each on 4 vCPUs (AMD EPYC, Intel Xeon).", "r²SCAN relaxation in our DFT code, 128 runs (167 atoms): 124 to 1,223 s each on 16 vCPUs (AMD EPYC, Intel Xeon).", "HSE06 single point in our DFT code, 4 runs (167 atoms): 518 to 1,206 s each on 16 vCPUs (AMD EPYC, Intel Xeon)."]}